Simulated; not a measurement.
{"formula": "C8H8O2", "space_group": "P-1", "property": "electric field gradients and quadrupole couplings", "method": {"name": "r²SCAN+rVV10", "program": "dft", "known_error": "In our tests on 74 crystals, 83 quadrupole couplings of various elements lay typically 10% from the measured ones, and within 25% four times in five, though small ones can be far off."}, "notes": ["The gradients are for atoms at rest. Vzz is the tensor's principal value of largest size. A coupling is the size of eQVzz/h, for the isotope's tabulated quadrupole moment Q (Stone, IAEA, INDC(NDS)-0833, 2021). A site's number counts its element's sites in the structure's order.", "Our tests had no ²H. Where water or a CH₃, NH₃ or NH₄ group turns, a measured coupling is an average, and can be far smaller.", "The remaining notes are on the crystal's structure and ground state.", "In a crystal of molecules, the gap in r²SCAN+rVV10 was typically 35 to 45% narrower than by G₀W₀ in our tests."], "caution": "Some of these results are doubtful; see the notes after them.", "values": {"sites": {"C1": {"Vzz_1e21_V_per_m2": 0.54, "asymmetry": 0.56}, "C2": {"Vzz_1e21_V_per_m2": 3.46, "asymmetry": 0.27}, "C3": {"Vzz_1e21_V_per_m2": 2.58, "asymmetry": 0.19}, "C4": {"Vzz_1e21_V_per_m2": 2.79, "asymmetry": 0.1}, "C5": {"Vzz_1e21_V_per_m2": 3.4, "asymmetry": 0.13}, "C6": {"Vzz_1e21_V_per_m2": 3.41, "asymmetry": 0.14}, "C7": {"Vzz_1e21_V_per_m2": 1.74, "asymmetry": 0.99}, "C8": {"Vzz_1e21_V_per_m2": 3.75, "asymmetry": 0.91}, "H1": {"Vzz_1e21_V_per_m2": 2.78, "asymmetry": 0.03, "isotope": "2H", "quadrupole_coupling_size_MHz": 0.192, "highest_NQR_line_MHz": 0.146}, "H2": {"Vzz_1e21_V_per_m2": 2.82, "asymmetry": 0.04, "isotope": "2H", "quadrupole_coupling_size_MHz": 0.195, "highest_NQR_line_MHz": 0.148}, "H3": {"Vzz_1e21_V_per_m2": 2.9, "asymmetry": 0.07, "isotope": "2H", "quadrupole_coupling_size_MHz": 0.2, "highest_NQR_line_MHz": 0.153}, "H4": {"Vzz_1e21_V_per_m2": 2.77, "asymmetry": 0.03, "isotope": "2H", "quadrupole_coupling_size_MHz": 0.191, "highest_NQR_line_MHz": 0.145}, "H5": {"Vzz_1e21_V_per_m2": 2.82, "asymmetry": 0.07, "isotope": "2H", "quadrupole_coupling_size_MHz": 0.195, "highest_NQR_line_MHz": 0.15}, "H6": {"Vzz_1e21_V_per_m2": 2.9, "asymmetry": 0.04, "isotope": "2H", "quadrupole_coupling_size_MHz": 0.2, "highest_NQR_line_MHz": 0.152}, "H7": {"Vzz_1e21_V_per_m2": 2.85, "asymmetry": 0.05, "isotope": "2H", "quadrupole_coupling_size_MHz": 0.197, "highest_NQR_line_MHz": 0.15}, "H8": {"Vzz_1e21_V_per_m2": 2.25, "asymmetry": 0.16, "isotope": "2H", "quadrupole_coupling_size_MHz": 0.156, "highest_NQR_line_MHz": 0.123}, "O1": {"Vzz_1e21_V_per_m2": -13.0, "asymmetry": 0.42, "Vzz_axis": "at 86° to its shortest bond (to C)", "isotope": "17O", "quadrupole_coupling_size_MHz": 8.02, "highest_NQR_line_MHz": 2.33}, "O2": {"Vzz_1e21_V_per_m2": 12.5, "asymmetry": 0.17, "Vzz_axis": "at 46° to the line to its nearest atom, an H", "isotope": "17O", "quadrupole_coupling_size_MHz": 7.71, "highest_NQR_line_MHz": 2.3}}}, "structure": {"cell": {"a": 7.12, "b": 7.224, "c": 7.805, "alpha": 95.94, "beta": 108.78, "gamma": 118.36}, "sites": [["C", "2i", 0.0841, 0.3862, 0.1583], ["C", "2i", 0.1653, 0.3133, 0.3244], ["C", "2i", 0.1892, 0.1326, 0.2985], ["C", "2i", 0.2185, 0.4235, 0.5076], ["C", "2i", 0.2634, 0.063, 0.4506], ["C", "2i", 0.2909, 0.3539, 0.6604], ["C", "2i", 0.3139, 0.1728, 0.6329], ["C", "2i", 0.3912, 0.0958, 0.7923], ["H", "2i", 0.105, 0.7287, 0.9301], ["H", "2i", 0.1141, 0.5494, 0.2047], ["H", "2i", 0.1515, 0.0476, 0.1574], ["H", "2i", 0.1747, 0.3908, 0.0678], ["H", "2i", 0.2072, 0.5678, 0.5313], ["H", "2i", 0.2838, 0.9242, 0.4305], ["H", "2i", 0.3332, 0.441, 0.8021], ["H", "2i", 0.4821, 0.1405, 0.0595], ["O", "2i", 0.4249, 0.9435, 0.7734], ["O", "2i", 0.4242, 0.2017, 0.9581]], "relaxed_in": "r²SCAN+rVV10", "starting_structure": "a measured one from the Crystallography Open Database"}, "ground_state": {"method": "r²SCAN+rVV10", "program": "dft", "energy_above_hull_meV_per_atom": 134, "magnetic_order": "none"}, "notes_on_the_results": {"notes": ["By Löwdin's projections, O1's p orbital along the axis of Vzz holds 1.80 electrons, and the two across it 1.50 each on average; O2's p orbital along the axis of Vzz holds 1.37 electrons, and the two across it 1.73 each on average. These counts move charge from anions to cations, so they compare only between sites with like neighbours, and to about 0.03 electron. In our tests such counts followed large changes of a gradient, but not always those of about 10%.", "Where the asymmetry is near 1, Vzz's sign and axis say little.", "The remaining notes are on the crystal's structure and ground state.", "Its volume ends 6% smaller than in the measured structure from which it began. The calculation leaves out thermal and zero-point expansion."]}, "run_times": {"this_property": ["r²SCAN+rVV10 single point with electric field gradients (36 atoms, 144 k-points): 13 s on 16 vCPUs (AMD EPYC).", "r²SCAN+rVV10 single point (36 atoms, 144 k-points): 12 s on 16 vCPUs (AMD EPYC).", "Together these used 6.7 vCPU-minutes."]}}